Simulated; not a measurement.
{"formula": "Ba4RhO6", "space_group": "I4/mmm", "property": "magnetic ordering temperature, exchange couplings and magnons", "method": {"name": "r²SCAN linear response, with a classical Monte Carlo", "program": "The DFT code and UppASD 6.0.2"}, "notes": ["These values belong to the calculated collinear order, which may well not be the real one, and another order would have others.", "The spins are turned slightly, with all the electrons free to relax, and the energy is mapped on E = −Σ J e·e over pairs of unit vectors, so a positive J favours parallel spins.", "The Curie–Weiss temperature is much rougher than an ordering temperature, and can have the wrong sign where couplings compete.", "A coupling's neighbours are the number of such pairs that an atom of its first site has, on average.", "An element's sites are numbered as they come in the structure.", "The remaining notes are on the crystal's structure and ground state.", "Without a U, r²SCAN can turn an insulating oxide or halide with moments into a metal.", "r²SCAN can give a metal moments that are too large, or that the real one lacks, and can choose the wrong order."], "caution": "Some of these results are doubtful; see the notes after them.", "structure": {"cell": {"a": 3.984, "c": 24.274}, "sites": [["Ba", "4e", 0, 0, 0.1941], ["Ba", "4e", 0, 0, 0.4203], ["Rh", "2a", 0, 0, 0], ["O", "4c", 0, 0.5, 0], ["O", "4e", 0, 0, 0.0847], ["O", "4e", 0, 0, 0.3051]], "relaxed_in": "r²SCAN", "starting_structure": "a calculated one, made by putting other elements into a structure from the Materials Project or the Crystallography Open Database and relaxing it with the learned potential PET-OMat"}, "values": {"curie_temperature_K": 123, "mean_field_temperature_K": 475, "curie_weiss_temperature_K": 475, "model_keeps_the_order": true, "magnon_bandwidth_meV": 608, "mean_spins_with_what_they_induce_μB": {"Rh": 1.11}, "chief_couplings": [{"pair": "Rh–Rh", "distance_Å": 3.98, "neighbours": 4, "J_meV": 46.3}, {"pair": "Rh–Rh", "distance_Å": 5.63, "neighbours": 4, "J_meV": -16.1}, {"pair": "Rh–Rh", "distance_Å": 7.97, "neighbours": 4, "J_meV": 4.2}, {"pair": "Rh–Rh", "distance_Å": 8.91, "neighbours": 8, "J_meV": -2.0}]}, "ground_state": {"method": "r²SCAN", "program": "dft", "energy_above_hull_meV_per_atom": 15, "magnetic_order": "ferromagnetic", "kind_of_order_is_decided_in_this_method": false}, "notes_on_the_results": {"notes": ["An oxide or a halide without a gap is often a false metal, whose couplings can be far from the real crystal's.", "In this calculation it is a metal. The moment on O1 (0.17 μB) counts as induced, and not as a spin. Induced moments are by Hirshfeld's partitioning.", "All of one atom's couplings add up to: Rh +123 meV. The model fades them out between 12 and 24 Å, and each sum is of the faded ones, though the chief couplings are given whole.", "In the model this order is stable against every small turn, so no spiral, canting or other order lies lower.", "In one direction its order has next to no stiffness, since its layers or chains are hardly coupled or since couplings cancel, and a lone layer or chain of such spins never quite orders. So the Monte Carlo's figure is only an estimate: the temperature at which the order spreads across the finite sample that was simulated, or across one of its layers. Whether and where the real crystal orders would depend on its anisotropy and on quantum fluctuations, which are left out. Couplings that oppose this order cancel 41% of those that favour it. The Monte Carlo's figure is sensitive to errors in that share.", "The magnons are from linear spin-wave theory without anisotropy, and some spins twist almost freely, at least in one direction, so no stiffness is given for the long waves. The higher magnons would be broadened by the electrons' spin flips. The model holds these small moments at a fixed size, so its magnons may be far off.", "The response is on a k-mesh of 675 points, with a smearing of 0.1 eV.", "Moments this small change their size as they turn, which the model leaves out, so the temperatures may be wrong by a factor of two or more.", "A metal's distant couplings converge slowly. In our test on 142 metals of up to 16 atoms, by the force theorem, a k-mesh 1.5 times as fine, with the couplings faded out by 36 Å, changed the mean-field temperature by a median 1%. It changed those stiffnesses and magnon speeds that we would give as values by a median 3%, and one in ten by over 14%, and it reversed the order's stability against small turns in 9 of the metals.", "The remaining notes are on the crystal's structure and ground state.", "The crystal lies 15 meV per atom above another structure of this formula, one built by analogy with a form of Sr₄RhO₆, in space group R-3c.", "The magnetic order is undecided, since the lowest states are too close to rank with confidence.", "The ground state leaves out spin–orbit coupling, which is strong on Rh, and can change or remove the moments, and with them the order and any gap."]}, "run_times": {"this_property": ["r²SCAN single point (11 atoms, 100 k-points, spin-polarised, light settings): 13 s on 4 vCPUs (Intel Xeon).", "r²SCAN single point with exchange couplings (11 atoms, 675 k-points, spin-polarised): 6.1 min on 8 vCPUs (Intel Xeon).", "UppASD, classical Heisenberg Monte Carlo temperature scan with the model's ground state and spin waves (1 spin and 144 couplings per cell, supercells of some thousands of spins): 3.5 min on 2 vCPUs (AMD EPYC).", "Together these used 57 vCPU-minutes."]}}